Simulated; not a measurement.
{"formula": "BeTe", "space_group": "F-43m", "property": "surface energy and band edges", "of": {"face": "(1 0 0)", "termination": "half a plane of Be, with Te at 1.41 Å beneath it as cut"}, "method": {"name": "r²SCAN on a slab, with HSE06 for the band edges that are marked so", "program": "dft", "known_error": "In our tests on ten faces, ionisation energies were on average 0.4 eV off in HSE06 and 0.8 in r²SCAN, and up to 1.1 and 1.7 too low (MgO), and seven faces' affinities 0.3 and 0.4 eV off on average, and up to 0.9 and 1.2; the surface energy is untested."}, "notes": ["The band edges are the crystal's own, and leave out the face's states in the gap.", "The cut leaves half of one plane on each side, and a face that ends in a whole plane can have very different values.", "The cut breaks 12.5 Be–Te (2.45 Å) bonds per nm², for the two new faces together.", "The slab is bare and stoichiometric. A learned potential (PET-OMat) chose its cut and starting positions, from which r²SCAN relaxed it, with its middle held. A reconstruction may have been missed.", "The remaining notes are on the crystal's structure and ground state.", "The gap in r²SCAN is typically 20 to 30% too narrow, by our tests.", "With spin–orbit coupling a gap in r²SCAN is usually too narrow, so it needn't be nearer the real one than the gap without."], "caution": "Some of these results are doubtful; see the notes after them.", "structure": {"cell": {"a": 5.658}, "sites": [["Be", "4a", 0, 0, 0], ["Te", "4c", 0.25, 0.25, 0.25]], "relaxed_in": "r²SCAN", "starting_structure": "a calculated one from the Materials Project", "slab": {"atoms": 32, "thickness_A": 22.6, "surface_cell": {"a": 5.66, "b": 5.66, "gamma": 90.0}}}, "values": {"surface_energy_J_per_m2": 0.76, "ionisation_energy_eV": 5.2, "electron_affinity_eV": 2.82, "ionisation_energy_hse06_eV": 5.43, "electron_affinity_hse06_eV": 2.73, "gap_at_face_eV": 1.89, "empty_surface_states_below_conduction_bottom_eV": 0.49, "tensile_surface_stress_averaged_over_directions_N_per_m": -0.7, "outer_atoms_move_out_from_slab_middle_A": {"Be": -1.27}}, "ground_state": {"method": "r²SCAN", "program": "dft", "energy_above_hull_meV_per_atom": 0, "magnetic_order": "none"}, "notes_on_the_results": {"notes": ["Relaxing moves Be atoms by up to 1.3 Å, so the values are of a face that has rearranged, and may no longer end as it was cut.", "The values leave out spin–orbit coupling, which takes the crystal's gap from 2.37 to 2.09 eV, and can move both band edges."]}, "run_times": {"this_property": ["The learned potential PET-OMat, first guess at the structure, which DFT may not use (2 atoms): 8 s on 4 vCPUs (AMD EPYC).", "The learned potential PET-OMat, screening and relaxations of candidate slabs, 4 runs (at most 128 atoms): from 19 s (1 face) to 77 s (7 faces) on 16 vCPUs, summing to 2.9 min.", "r²SCAN relaxation in a fixed cell (16 atoms, 12 k-points, cell with vacuum, 3 steps): 27 s on 4 vCPUs (AMD EPYC).", "r²SCAN relaxation in a fixed cell, 3 runs (cell with vacuum): from 16 s (22 atoms, 12 k-points, 3 steps) to 31 s (24 atoms, 9 k-points, 5 steps) on 16 vCPUs, summing to 68 s.", "r²SCAN single point, 10 runs: from 3 s (2 atoms, 285 k-points) to 58 s (32 atoms, 16 k-points, cell with vacuum) on 4 vCPUs, summing to 3.4 min.", "r²SCAN single point, 6 runs: from 8 s (2 atoms, 4,900 k-points) to 4.5 min (72 atoms, 42 k-points, cell with vacuum) on 16 vCPUs, summing to 11 min.", "r²SCAN single point with band energies, 2 runs (cell with vacuum): 22 s (22 atoms, 20 k-points, bands at 33 k-points) and 55 s (32 atoms, 16 k-points, bands at 17 k-points) on 16 vCPUs.", "r²SCAN single point with band energies, 2 runs (2 atoms, bands at 1 k-point): 1 s (6×6×6 k-mesh) and 1 s (5×5×5 k-mesh) on 4 vCPUs (AMD EPYC).", "HSE06 single point, 3 runs: from 3 s (2 atoms, 6×6×6 k-mesh) to 87 s (24 atoms, 9 k-points, cell with vacuum) on 16 vCPUs, summing to 2.4 min.", "Together these used 5.2 vCPU-hours.", "These runs were for 4 cuts of its faces together."]}}